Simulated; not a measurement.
{"formula": "MnCoRuGa", "space_group": "F-43m", "property": "optical response and colour of a metal", "method": {"name": "r²SCAN", "program": "dft", "known_error": "In our tests on 21 metals, its reflectance near 633 nm missed the measured one by 4 percentage points in the median, but by 19 to 28 in copper, TiN and AuAl₂, and in an earlier test by 38 in VN."}, "notes": ["The spectrum is that of independent particles, without local fields or spin–orbit coupling. The free electrons' damping isn't calculated, but taken as 0.1 eV. The transitions between bands are smeared by 0.1 eV, and their lifetimes, which would smooth peaks and dips, are left out.", "A reflectance is a flat surface's at normal incidence, and the colour is that of its mirror reflection in daylight. They and ε are means over polarisations. The film is free-standing and has that mean ε, and the sunlight is AM1.5G. The sphere is far smaller than the wavelength, and a value for a range is a mean over photon energy. The dip is the lowest clear local minimum from 390 to 750 nm, and its place is only rough.", "These are the figures of the magnetic order that is given, and can change much with that order. The plasma energy and colour can be far off if the moments are false. Its magnetic order, with its orbitals, has less symmetry than the structure, and so adds to any difference between polarisations. Domains, or warmth, would average that part out.", "The lowest plasmon is taken as the first energy at which ε₁ rises through zero with an ε₂ under 2, or under 5 if that zero is sharp. The strongest peak of energy loss can lie far higher. Over 8 eV ε₁ often grazes zero, so the plasmon can be many eV wide, and another zero could have counted. Its energy hasn't been tested against measurement.", "The remaining notes are on the crystal's structure and ground state.", "r²SCAN puts the magnetic metals Cr, Fe and Co too low in energy beside many of their compounds, so one that has been made can seem unstable, most of all where that element is among its competing phases.", "r²SCAN can give a metal moments that are too large, or that the real one lacks, and can choose the wrong order."], "caution": "The crystal's structure or ground state is in some doubt; see the notes after the results.", "structure": {"cell": {"a": 5.878}, "sites": [["Mn", "4a", 0, 0, 0], ["Co", "4c", 0.25, 0.25, 0.25], ["Ru", "4d", 0.75, 0.75, 0.75], ["Ga", "4b", 0.5, 0.5, 0.5]], "relaxed_in": "r²SCAN", "starting_structure": "a calculated one from the Open Quantum Materials Database"}, "values": {"unscreened_plasma_energy_of_free_electrons_eV": 3.1, "polarisation_of_plasmon_and_onset": "in the direction in which the crystal conducts best", "lowest_plasmon_eV": 15.52, "interband_onset_eV": null, "reflectance_percent": {"450 nm": 53, "550 nm": 53, "633 nm": 55, "650 nm": 54}, "permittivity_at_633_nm": {"ε1": 12, "ε2": 28}, "dip_in_reflectance": {"wavelength_nm": 720, "reflectance_percent": 51}, "interband_ε2": {"0.5 eV": 55, "0.75 eV": 30, "1 eV": 27, "1.25 eV": 28, "1.5 eV": 26, "2 eV": 27, "3 eV": 26, "5 eV": 7.9}, "colour_CIELAB": {"L*": 78, "a*": 1, "b*": 0, "C*": 1}, "sunlight_absorbed_by_an_opaque_piece_percent": 45, "daylight_through_a_10_nm_film_percent": 17, "width_of_hyperbolic_range_eV": null, "absorption_of_a_small_sphere_in_water_um2_per_um3": {"400 to 700 nm": 9.2, "700 to 1350 nm": 4.2}, "mean_interband_ε2_from_800_to_2500_nm": 31}, "ground_state": {"method": "r²SCAN", "program": "dft", "energy_above_hull_meV_per_atom": 23, "magnetic_order": "antiferromagnetic"}, "notes_on_the_results": {"notes": ["The free electrons' plasma energy is 3.10 eV (3.7 at 35° from a, 3.7 at 45° from c and 1.2 at 55° from a). The plasmon is given for light polarised in the direction in which the crystal conducts best. That polarisation's ε₁ first rises through zero at 0.97 eV, but with an ε₂ of 26 that is too damped to count as a plasmon. The lowest zero that is sharp, or has little loss, is the plasmon at 15.52 eV.", "Up to 8 eV, the mean ε₂ of the transitions between bands has a local peak of 55 at 0.5 eV. For light polarised in the direction in which the crystal conducts best, the ε₂ of the transitions between bands is already over 1 at 0.3 eV, the lowest energy that is looked at, so no onset is given. A clear window, in which it stays under 1 just above the plasmon, is looked for only where the plasmon lies under 5 eV.", "At 633 nm, depending on the polarisation, the reflectance runs from 53 to 57%, a contrast of 4 points.", "The absorption of a small sphere of it in water has no strong, clear peak between 0.5 and 5 eV, but rises to 67 μm² per μm³ by 5 eV. The sphere's plasmon needs ε₁ near −3.5 and a small ε₂.", "From 0.3 eV, the lowest energy that is looked at, to 0.97 eV, ε₁ is negative for one polarisation and positive for another, and that is the widest of several such stretches. But to count as hyperbolic it has to be larger in size than ε₂ in both, and no such range is 0.05 eV wide. Within that stretch it comes nearest at 0.30 eV, where ε is −55 + 98i at 35° from c and 33 + 21i at 55° from a.", "The order of its spins splits polarisations that the structure makes alike, so its contrast between polarisations and any hyperbolic range may owe something to that order, and aren't given as values.", "The remaining notes are on the crystal's structure and ground state.", "In its magnetic order, a distortion strains the crystal by up to 1.0% and shifts atoms by up to 0.04 Å, which is averaged out in the structure that is given."]}, "run_times": {"this_property": ["r²SCAN single point with independent-particle optics (8 atoms, 864 k-points, 125 bands, k·p interpolation between the k-points, spin-polarised): 3.2 min on 4 vCPUs (AMD EPYC)."]}}